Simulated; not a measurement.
{"formula": "K3GdAs2S8", "space_group": "C2/c", "property": "orbital make-up of the electronic states", "method": {"name": "r²SCAN+rVV10, with Löwdin's projections of the states", "program": "our DFT code", "known_error": "In our tests on 61 crystals, our DFT code and VASP agreed within 0.05 eV on a centre and 1 point on a share nine times in ten, but another choice of orbitals often changes a share by 10 to 60% of itself, and typically moves a centre by 0.1 eV, or by 0.3 for an early metal's d and 0.7 for a metal's p."}, "notes": ["Our DFT code projects the states on free atoms' orbitals, made orthogonal by Löwdin's method, and our own script averages over energy, so counts and shares are approximate.", "A shell's centre is the mean energy of the middle 80% of its filled states, over all its element's atoms, and its marks are the means around their 10% and 90% points. Its count includes its share of the bonds, so a formally empty shell has one too.", "r²SCAN puts Gd's filled 4f states about 3 eV too high, and its empty ones too low.", "Energies are from the valence-band top, and states are counted down to −12 eV, or −17 for K 3p, Gd 5d, As 4s, As 4p and S 3p. A shell may have gaps between its marks, so its centre is a mean and needn't be a level. Weight in a distant band can pull a mark far out, and the centre too.", "The shares of the highest filled and the lowest empty state are means over any states that are degenerate with them. Those within 0.3 eV can differ, since a flatter band nearby can outweigh that state.", "The rest of the states lies in shells that aren't named, such as most elements' outer s, or in no orbital, as between the atoms. Most metals' empty p shells aren't projected on, so their neighbours' counts and shares take in part of that weight.", "The d shell of Gd is wide enough to take in part of the neighbours' states, so its weight in the filled states can be too high.", "These states are calculated without spin–orbit coupling, which would split Gd 4f.", "The remaining notes are on the crystal's structure and ground state.", "The gap in r²SCAN+rVV10 is typically 20 to 30% too narrow, by our tests.", "r²SCAN+rVV10 can choose the wrong magnetic order, or give one to a crystal that really has none."], "caution": "The crystal's structure or ground state is in some doubt; see the notes after the results.", "structure": {"cell": {"a": 10.342, "b": 18.553, "c": 8.749, "beta": 116.55}, "sites": [["K", "4a", 0, 0, 0], ["K", "4e", 0, 0.2359, 0.25], ["K", "4e", 0, 0.4947, 0.25], ["Gd", "4e", 0, 0.7435, 0.25], ["As", "8f", 0.2192, 0.3782, 0.1032], ["S", "8f", 0.0122, 0.3568, 0.5186], ["S", "8f", 0.1817, 0.1758, 0.65], ["S", "8f", 0.2002, 0.172, 0.0627], ["S", "8f", 0.246, 0.0084, 0.8728]], "relaxed_in": "r²SCAN+rVV10", "starting_structure": "a measured one from the Crystallography Open Database"}, "values": {"filled_shells": {"K 3p": {"electrons_per_atom": 6.0, "centre_eV": -12.86, "lower_mark_eV": -13.3, "upper_mark_eV": -12.3}, "Gd 5d": {"electrons_per_atom": 1.8, "centre_eV": null, "lower_mark_eV": null, "upper_mark_eV": -0.8}, "Gd 4f": {"electrons_per_atom": 7.1, "centre_eV": -4.33, "lower_mark_eV": -4.5, "upper_mark_eV": -4.2}, "As 4s": {"electrons_per_atom": 1.4, "centre_eV": -12.92, "lower_mark_eV": -15.4, "upper_mark_eV": -8.1}, "As 4p": {"electrons_per_atom": 2.7, "centre_eV": null, "lower_mark_eV": null, "upper_mark_eV": -4.0}, "S 3p": {"electrons_per_atom": 4.7, "centre_eV": -1.92, "lower_mark_eV": -5.0, "upper_mark_eV": -0.5}}, "shares_within_0.3_eV_of_the_valence_band_top_percent": {"S 3p": 96, "Gd 5d": 2, "the rest": 2}, "shares_within_0.3_eV_of_the_conduction_band_bottom_percent": {"S 3p": 50, "As 4s": 23, "Gd 5d": 8, "Gd 4f": 4, "As 4p": 1, "the rest": 13}, "shares_of_the_highest_filled_state_percent": {"S 3p": 98, "the rest": 2}, "shares_of_the_lowest_empty_state_percent": {"S 3p": 49, "As 4s": 22, "Gd 5d": 6, "Gd 4f": 2, "the rest": 21}, "other_spins_edge_below_the_valence_band_top_eV": 0.02, "other_spins_edge_above_the_conduction_band_bottom_eV": 0.0, "top_and_bottom_have_opposite_spins": true}, "ground_state": {"method": "r²SCAN+rVV10", "program": "our DFT code", "energy_above_hull_meV_per_atom": 0, "magnetic_order": "ferromagnetic", "kind_of_order_is_decided_in_this_method": false}, "notes_on_the_results": {"notes": ["Part of Gd 5d lies far down, among the s bands, which pull its lower mark down to −12.2 eV, and can pull its centre too, which comes out at −3.31 eV, so neither is given as a value.", "Part of As 4p lies far down, among the s bands, which pull its lower mark down to −12.4 eV, and can pull its centre too, which comes out at −6.81 eV, so neither is given as a value.", "The highest energy at which K 3p holds most of the states is −12.53 eV, and the next band begins 0.05 eV above that.", "The remaining notes are on the crystal's structure and ground state.", "The magnetic order is undecided, since the lowest states are too close to rank with confidence."]}, "run_times": {"this_property": ["Our DFT code, r²SCAN+rVV10 single point with density of states (28 atoms, 4×4×4 k-mesh, 8×8×8 k-mesh for the density of states, spin-polarised): 6.5 min on 16 vCPUs (AMD EPYC)."]}}